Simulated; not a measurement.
{"material": "amorphous Ga₁₇In₁₃Te₇₀", "family": "selector and phase-change alloys", "design": {"base": "Te", "second": "In", "second_percent": 13, "third": "Ga", "third_percent": 17, "fourth": null, "fourth_percent": 0}, "nominal_atomic_percent": {"Ga": 17.0, "In": 13.0, "Te": 70.0}, "method": "A learned potential (a NEP) cooled 6 melts of about 100 atoms (starting temperature 1200 K) at 0.7 K/ps, under 0.3 GPa, and another, PET-MAD, annealed them. r²SCAN+rVV10 then relaxed each glass's atoms and volume at 0 K. The melts were cooled under a load, which was chosen to bring six trial glasses near their measured densities. So fast a quench leaves more disorder than a real glass has, and the composition may really crystallise or unmix. VASP then calculated the cells in r²SCAN+rVV10 at one k-point, without spin. A cell counts as relaxed if no force is over 0.15 eV/Å. A learned potential proposes how the ions follow a strain or a field, and directions in which it slides are pinned. That can leave one cell's modulus a fifth too high. The moduli are Voigt's averages, an upper bound. Neighbours are counted within 0.4 Å of the sum of their covalent radii but not across four-membered rings, and their means are over the atoms. The mean bond length averages each kind of bond's median. The formation energy is from the elements' crystals and molecules, whose runs had their own cutoff and k-meshes, with no correction. The electrons' responses are plain r²SCAN's. The spectrum is of independent electrons on a finer mesh, with the empty bands raised by HSE06's shift. Tauc's line is fitted where α is 100,000 to 400,000 per cm. The index is at 1550 nm, from that spectrum alone. The index leaves out the defects' absorption, below the Tauc gap or under 0.25 eV in r²SCAN. A nearly gapless cell's index can be a fifth from the others'.", "check_against_measurements": {"summary": "Against measurements on chalcogenide films and glasses, this method's mean error, and its root-mean-square error in a change, were: density 3% low and 4% (32 cases, and 1 with no value); Young's modulus 14% low and 20% (32 cases); index 7% high and 11% (18 cases); dielectric constant κ 4% high and 24% (8 cases, and 2 with no value); Tauc gap 22% low and 29% (27 cases). Over amorphous materials of all sorts, they were 1% high and 2% for 50 bond lengths, and 1% high and 13% for 53 coordination numbers. Between like materials the Tauc gap did no better than predicting no change. There were too few cases to judge dielectric constant κ. No formation energy or thermal conductivity was compared.", "properties": {"density": {"bar": "met", "least_change_taken_as_resolved": "10%"}, "Young's modulus": {"bar": "missed, with an error in a change of 20%, against a bar of 13% and 44% for predicting no change", "least_change_taken_as_resolved": "22%"}, "refractive index": {"bar": "missed, with an error in a change of 11%, against a bar of 3.5% and 22% for predicting no change", "least_change_taken_as_resolved": "13%"}, "mean bond length": {"bar": "missed, with an error in a change of 2.7% among films, against a bar of 2% and 22% for predicting no change", "least_change_taken_as_resolved": "4%"}, "mean coordination number": {"bar": "missed, with an error in a change of 13% (15% among films), against a bar of 10% and 69% for predicting no change", "least_change_taken_as_resolved": "17%"}}, "failed": {"Tauc gap, between like materials": "an error in a change of 29%, against a bar of 9% and 24% for predicting no change"}}, "remarks": ["Tauc's line is fitted to the cells' mean r²SCAN spectrum of independent electrons, raised by that much, where α is 100,000 to 400,000 cm⁻¹."], "density_g_per_cm3": {"mean": 5.573, "standard_error": 0.023, "cells": 6}, "youngs_modulus_gpa": {"mean": 24.363, "standard_error": 0.805, "cells": 6}, "refractive_index": {"mean": 3.898, "standard_error": 0.099, "cells": 4}, "static_dielectric_constant": {"mean": 24.899, "standard_error": 2.422, "cells": 2}, "tauc_gap_ev": {"mean": 0.804, "standard_error": 0.078, "cells": 4}, "mean_coordination": {"mean": 3.03, "standard_error": 0.02, "cells": 6}, "mean_bond_length_angstrom": {"mean": 2.769, "standard_error": 0.006, "cells": 6}, "formation_energy_ev_per_atom": {"mean": -0.209, "standard_error": 0.002, "cells": 6}, "reuss_lower_bound_on_youngs_modulus_gpa": 22.826, "neighbours": {"Ga": {"Te": {"number": 4.0, "median_distance_angstrom": 2.647}}, "In": {"Te": {"number": 4.205, "median_distance_angstrom": 2.875}}, "Te": {"Ga": {"number": 0.971, "median_distance_angstrom": 2.647}, "In": {"number": 0.781, "median_distance_angstrom": 2.875}, "Te": {"number": 0.824, "median_distance_angstrom": 2.856}}}, "spectrum": {"note": "Near and below the gap it includes the defect states that so fast a quench leaves.", "photon_energy_ev": [0.3, 0.8, 1.3, 1.8, 2.3, 2.8, 3.3, 3.8], "epsilon_2": [0.0, 2.44, 5.261, 9.132, 11.926, 12.965, 11.959, 10.738]}, "notes_on_the_results": {"remarks": ["Cell 3 gave no response to a field. The electrons didn't reach self-consistency.", "Cell 4 gave no response to a field. Its gap in r²SCAN is under 0.25 eV, which is too narrow for a finite field.", "HSE06's highest filled and lowest empty levels at Γ, which may be a defect's, lie 0.99, 0.78, 0.80, 0.21 eV apart in the cells. It puts the six levels on each side of the gap 0.33 eV further apart, on average, than r²SCAN does.", "The cells' own indices are 3.762, 4.135, 3.706, 3.974, and those cells' mean density is 5.584 g/cm³."]}, "run_times": ["melt and quench on a learned NEP in LAMMPS, and an anneal on PET-MAD-S 1.6, 6 runs (100 atoms): 889 to 1,041 s each on 4 vCPUs (AMD EPYC).", "r²SCAN+rVV10 relaxation in VASP, 6 runs (100 atoms): 499 to 2,018 s each on 16 vCPUs (AMD EPYC, Intel Xeon).", "r²SCAN response to a field in VASP, 2 runs (100 atoms): 1,832 to 3,787 s each on 16 vCPUs (AMD EPYC, Intel Xeon).", "r²SCAN+rVV10 force constants in VASP, 2 runs (100 atoms): 679 to 858 s each on 16 vCPUs (AMD EPYC).", "r²SCAN+rVV10 elastic constants in VASP, 6 runs (100 atoms): 891 to 2,011 s each on 16 vCPUs (AMD EPYC, Intel Xeon).", "HSE06 levels in VASP, 4 runs (100 atoms): 187 to 276 s each on 16 vCPUs (AMD EPYC).", "r²SCAN optical spectrum in VASP, 4 runs (100 atoms): 668 to 1,069 s each on 16 vCPUs (AMD EPYC, Intel Xeon).", "r²SCAN response to a field in VASP, with no result, 2 runs: 151 to 9,071 s each on 16 vCPUs (AMD EPYC)."]}